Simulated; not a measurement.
{"formula": "KCuTiTeSeS", "space_group": "P2_1/m", "property": "orbital make-up of the electronic states", "method": {"name": "r²SCAN, with Löwdin's projections of the states", "program": "our DFT code", "known_error": "In our tests on 61 crystals, our DFT code and VASP agreed within 0.05 eV on a centre and 1 point on a share nine times in ten, but another choice of orbitals often changes a share by 10 to 60% of itself, and typically moves a centre by 0.1 eV, or by 0.3 for an early metal's d and 0.7 for a metal's p."}, "notes": ["Our DFT code projects the states on free atoms' orbitals, made orthogonal by Löwdin's method, and our own script averages over energy, so counts and shares are approximate.", "A shell's centre is the mean energy of the middle 80% of its filled states, over all its element's atoms, and its marks are the means around their 10% and 90% points. Its count includes its share of the bonds, so a formally empty shell has one too.", "The shares of the highest filled and the lowest empty state are means over any states that are degenerate with them. Those within 0.3 eV can differ, since a flatter band nearby can outweigh that state.", "The rest of the states lies in shells that aren't named, such as most elements' outer s, or in no orbital, as between the atoms. Most metals' empty p shells aren't projected on, so their neighbours' counts and shares take in part of that weight.", "These states are calculated without spin–orbit coupling, which would split Se 4p and Te 5p.", "The remaining notes are on the crystal's structure and ground state.", "r²SCAN puts Cu's and Ag's filled d levels too high, so such a compound's gap is typically 0.6 to 1.1 eV too narrow, and can close."], "values": {"filled_shells": {"K 3p": {"electrons_per_atom": 6.0, "centre_eV": -14.79, "lower_mark_eV": -14.9, "upper_mark_eV": -14.6}, "Cu 3d": {"electrons_per_atom": 9.7, "centre_eV": -2.7, "lower_mark_eV": -4.1, "upper_mark_eV": -1.3}, "Ti 3d": {"electrons_per_atom": 2.7, "centre_eV": -3.07, "lower_mark_eV": null, "upper_mark_eV": -1.0}, "Te 5s": {"electrons_per_atom": 1.8, "centre_eV": -11.31, "lower_mark_eV": -11.7, "upper_mark_eV": -8.7}, "Te 5p": {"electrons_per_atom": 4.6, "centre_eV": -2.73, "lower_mark_eV": -4.8, "upper_mark_eV": -1.1}, "Se 4p": {"electrons_per_atom": 4.9, "centre_eV": -3.57, "lower_mark_eV": -5.4, "upper_mark_eV": -1.1}, "S 3p": {"electrons_per_atom": 4.8, "centre_eV": -3.68, "lower_mark_eV": -5.2, "upper_mark_eV": -1.8}}, "shares_within_0.3_eV_of_the_valence_band_top_percent": {"Se 4p": 27, "Te 5p": 22, "Cu 3d": 20, "Ti 3d": 19, "S 3p": 10, "the rest": 2}, "shares_within_0.3_eV_of_the_conduction_band_bottom_percent": {"Ti 3d": 76, "S 3p": 7, "Te 5p": 6, "Se 4p": 3, "Cu 3d": 2, "Te 5s": 1, "the rest": 6}, "shares_of_the_highest_filled_state_percent": {"Te 5p": 27, "Se 4p": 23, "Ti 3d": 19, "Cu 3d": 15, "S 3p": 14, "the rest": 1}, "shares_of_the_lowest_empty_state_percent": {"Ti 3d": 73, "S 3p": 14, "Te 5p": 2, "Te 5s": 1, "Cu 3d": 1, "the rest": 8}}, "structure": {"cell": {"a": 8.39, "b": 3.812, "c": 9.644, "beta": 113.4}, "sites": [["K", "2e", 0.2102, 0.25, 0.2106], ["Cu", "2e", 0.4185, 0.25, 0.9011], ["Ti", "2e", 0.825, 0.25, 0.346], ["Te", "2e", 0.4078, 0.25, 0.6333], ["Se", "2e", 0.7427, 0.25, 0.0628], ["S", "2e", 0.9765, 0.25, 0.6291]], "relaxed_in": "r²SCAN", "starting_structure": "a calculated one from the Open Quantum Materials Database"}, "ground_state": {"method": "r²SCAN", "program": "our DFT code", "energy_above_hull_meV_per_atom": 32, "magnetic_order": "none"}, "notes_on_the_results": {"notes": ["Part of Ti 3d lies far down, among the s bands, which pull its lower mark down to −7.0 eV, so that isn't given as a value.", "Energies are from the valence-band top, and states are counted down to −12 eV, or −17 for K 3p, Ti 3d, Te 5s, Te 5p, Se 4p and S 3p. A shell may have gaps between its marks, so its centre is a mean and needn't be a level. Weight in a distant band can pull a mark far out, and the centre too.", "The highest energy at which K 3p holds most of the states is −14.65 eV, and the next band begins 0.25 eV above that."]}, "run_times": {"this_property": ["Our DFT code, r²SCAN single point with density of states (12 atoms, 128 k-points, 840-point k-mesh for the density of states): 2.7 min on 16 vCPUs (Intel Xeon)."]}}